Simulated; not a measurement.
{"formula": "YTiGe", "space_group": "I4/mmm", "property": "surface energy and work function", "of": {"face": "(1 0 1)", "termination": "half a plane of Ti, with Y at 0.69 Å beneath it as cut"}, "method": {"name": "r²SCAN on a slab", "program": "dft", "known_error": "In our r²SCAN tests on four faces of Fe and Ni, work functions were 0.25 to 1.0 eV too low, and Fe's mean surface energy matched measurement; other magnets' are untested."}, "notes": ["The slab was started in the crystal's magnetic order, and no other was tried at the face.", "The surface stress is rough: in our test on one face of a metal, it went from 0.8 to 1.9 N/m with the mesh and the thickness.", "The moments are sizes, for each element's outermost atoms, however deep those lie. Each is within a sphere whose radius is about 0.4 of its atom's shortest bond, so a change in that bond at the face changes the value by that alone.", "The cut leaves half of one plane on each side, and a face that ends in a whole plane can have very different values.", "The slab is bare and stoichiometric. A learned potential (PET-OMat) chose its cut and starting positions, from which r²SCAN relaxed it. A reconstruction may have been missed, and no other thickness was tried.", "The remaining notes are on the crystal's structure and ground state.", "r²SCAN can give a metal moments that are too large, or that the real one lacks, and can choose the wrong order."], "values": {"surface_energy_J_per_m2": 1.78, "work_function_eV": 2.93, "tensile_surface_stress_averaged_over_directions_N_per_m": 1.2, "outer_atoms_move_out_from_slab_middle_A": {"Ti": -0.2}, "moment_within_spheres_of_topmost_atoms_μB": {"Ti": 1.27}, "their_moment_within_spheres_in_the_crystal_μB": {"Ti": 0.99}}, "structure": {"cell": {"a": 4.057, "c": 15.437}, "sites": [["Y", "4e", 0, 0, 0.1745], ["Ti", "4c", 0, 0.5, 0], ["Ge", "4e", 0, 0, 0.378]], "relaxed_in": "r²SCAN", "starting_structure": "a calculated one from the Materials Project", "slab": {"atoms": 36, "thickness_A": 11.8, "surface_cell": {"a": 4.06, "b": 15.96, "gamma": 90.0}}}, "ground_state": {"method": "r²SCAN", "program": "dft", "energy_above_hull_meV_per_atom": 0, "magnetic_order": "ferromagnetic"}, "notes_on_the_results": {"notes": ["The cut breaks 12.4 Y–Ge (2.98 Å), 12.4 Y–Ti (3.37 Å), 6.2 Ti–Ge (2.77 Å), 6.2 Ti–Ti (2.87 Å) and 6.2 Y–Y (3.70 Å) bonds per nm², for the two new faces together.", "Another cut of this face gives 1.78 J/m², as the mean of its two sides."]}, "run_times": {"this_property": ["The learned potential PET-OMat, first guess at the structure, which DFT may not use (6 atoms): 12 s on 4 vCPUs (Intel Xeon).", "The learned potential PET-OMat, screening and relaxations of candidate slabs, 3 runs (at most 96 atoms): from 26 s (1 face) to 1.8 min (12 faces) on 16 vCPUs, summing to 3.1 min.", "r²SCAN relaxation in a fixed cell, 6 runs (spin-polarised, cell with vacuum): from 24 s (12 atoms, 81 k-points, 4 steps) to 17 min (24 atoms, 36 k-points, 9 steps) on 16 vCPUs (Intel Xeon), summing to 36 min.", "r²SCAN single point, 11 runs (spin-polarised): from 16 s (12 atoms, 196 k-points, cell with vacuum) to 8.0 min (24 atoms, 84 k-points, cell with vacuum) on 16 vCPUs (Intel Xeon), summing to 37 min.", "Together these used 20 vCPU-hours.", "These runs were for 6 cuts of its faces together."]}}